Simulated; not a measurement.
{"formula": "BaRuZn3", "space_group": "Pm-3m", "property": "plasma frequency and Fermi velocity", "method": {"name": "r²SCAN", "program": "The DFT code and BoltzTraP2 26.3.1", "known_error": "In our tests on 28 metals, its plasma frequencies missed the measured ones by 13% in the median and were mostly too high, most of all in the magnets Fe and FeSn, at 1.7 and 2.6 times the measured."}, "notes": ["BoltzTraP2 interpolated the bands from 182 irreducible k-points. The sums over the Fermi surface are at 300 K, without spin–orbit coupling. The plasma frequency is Drude's, unscreened. All electrons are taken to have one mean free path λ, which isn't calculated. Correlations that make electrons heavier are left out."], "caution": "The crystal's structure or ground state is in some doubt; see the notes after the results.", "structure": {"cell": {"a": 4.865}, "sites": [["Ba", "1a", 0, 0, 0], ["Ru", "1b", 0.5, 0.5, 0.5], ["Zn", "3c", 0, 0.5, 0.5]], "relaxed_in": "r²SCAN", "starting_structure": "a calculated one from the Alexandria database"}, "values": {"plasma_frequency_eV": 3.62, "rms_fermi_velocity_1e5_m_per_s": 5.65, "resistivity_times_mean_free_path_1e-16_ohm_m2": 24.4}, "ground_state": {"method": "r²SCAN", "program": "dft", "energy_above_hull_meV_per_atom": 27, "magnetic_order": "none"}, "notes_on_the_results": {"notes": ["On their own k-mesh, these sums have 0.36 states per eV and atom at the Fermi level.", "The remaining notes are on the crystal's structure and ground state.", "Another structure of this formula, one built by analogy with a form of BaRhZn₃, in space group Imma, lies 22 meV per atom below the crystal."]}, "run_times": {"this_property": ["r²SCAN single point with band energies, 5 runs (5 atoms, 500 k-points): from 10 s (bands at 40 k-points) to 24 s (bands at 320 k-points) on 4 vCPUs (Intel Xeon), summing to 77 s.", "BoltzTraP2, band interpolation and Boltzmann transport, 3 runs (5 atoms, 3 bands): from 7 s (40 irreducible k-points) to 8 s (182 irreducible k-points) on 4 vCPUs (AMD EPYC), summing to 22 s.", "Together these used 6.6 vCPU-minutes."]}}